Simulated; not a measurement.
{"formula": "LiSbO2", "space_group": "P2_1/c", "property": "Bader charges", "method": {"name": "r²SCAN+rVV10, with Bader's analysis of the density", "program": "our DFT code", "known_error": "In our tests on over 100 crystals, our DFT code's and VASP's mean charges of an element differed by 0.01 e in the median, and by about 0.3 e at most, in perchlorates, where our DFT code's match a calculation with all the electrons."}, "notes": ["Sites are numbered by element in the order of the structure's list, and are given only where an element's atoms differ by 0.05 e or more.", "A Bader charge is not an oxidation state: in a salt it's usually smaller, and in an alloy it also counts how the atoms share the space.", "Our own script averages the atoms' charges, and gives any maximum of the density on a bond between two like atoms of a non-metal or metalloid to those atoms.", "The values leave out spin–orbit coupling.", "The remaining notes are on the crystal's structure and ground state.", "The gap in r²SCAN+rVV10 is typically 20 to 30% too narrow, by our tests."], "caution": "The crystal's structure or ground state is in some doubt; see the notes after the results.", "values": {"mean_charges_e": {"Li": 0.9, "Sb": 1.83, "O": -1.36}, "charges_of_unlike_sites_e": {"O1": -1.33, "O2": -1.4, "O3": -1.4, "O4": -1.32}, "mean_basin_volumes_Å3": {"Li": 3.0, "Sb": 23.7, "O": 16.2}}, "structure": {"cell": {"a": 4.866, "b": 17.654, "c": 5.507, "beta": 90.03}, "sites": [["Li", "4e", 0.2293, 0.2131, 0.4325], ["Li", "4e", 0.2705, 0.7132, 0.4057], ["Sb", "4e", 0.2482, 0.5981, 0.9536], ["Sb", "4e", 0.252, 0.0983, -0.0199], ["O", "4e", 0.1423, 0.6181, 0.607], ["O", "4e", 0.1677, 0.6963, 0.0708], ["O", "4e", 0.3324, 0.1964, 0.0976], ["O", "4e", 0.3576, 0.118, 0.6336]], "relaxed_in": "r²SCAN+rVV10", "starting_structure": "a calculated one from the Materials Project"}, "ground_state": {"method": "r²SCAN+rVV10", "program": "our DFT code", "energy_above_hull_meV_per_atom": 7, "magnetic_order": "none"}, "notes_on_the_results": {"notes": ["The remaining notes are on the crystal's structure and ground state.", "Learned potentials relaxed some other structures of this formula and put them higher, and DFT didn't calculate them, so one may still be lower."]}, "run_times": {"this_property": ["Our DFT code, r²SCAN+rVV10 single point with Bader charges (32 atoms, 100 k-points): 25 s on 16 vCPUs (AMD EPYC)."]}}